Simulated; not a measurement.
{"formula": "Hf3SiO8", "space_group": "I-42m", "property": "effective masses", "method": {"name": "r²SCAN without spin–orbit coupling or phonons, as the bare bands' conductivity masses, averaged over each edge's carriers at 300 K", "program": "The DFT code and BoltzTraP2 26.3.1", "known_error": "In our tests against HSE06 with spin–orbit coupling, r²SCAN's mean masses were 8% off for the electrons of 12 semiconductors and 13% off for the holes of nine, which were mostly too light."}, "notes": ["A carrier's mass is the harmonic mean over directions.", "The distance to the next band is the least at one k-point, among the states within 0.1 eV of the edge.", "Coordinates of k are in the reciprocal axes of the conventional cell.", "The remaining notes are on the crystal's structure and ground state.", "The gap in r²SCAN is typically 20 to 30% too narrow, by our tests."], "values": {"electron_mass_mₑ": 1.8, "electron_masses_by_direction_mₑ": {"in the ab plane": 1.3, "along c": 6.0}, "electron_density_of_states_mass_mₑ": 3.2, "effective_density_of_conduction_states_at_300_K_per_cm3": 1.4e+20, "conduction_bottom_at": "zone-boundary point k = (0.5, 0.5, 0)", "distance_to_the_next_conduction_band_eV": 0.0, "hole_mass_mₑ": 2.9, "hole_masses_by_direction_mₑ": {"in the ab plane": 2.8, "along c": 3.1}, "hole_density_of_states_mass_mₑ": 4.7, "effective_density_of_valence_states_at_300_K_per_cm3": 2.5e+20, "valence_top_at": "zone-boundary point k = (0, 0, 1)", "distance_to_the_next_valence_band_eV": 0.0}, "structure": {"cell": {"a": 4.934, "c": 10.405}, "sites": [["Hf", "2a", 0, 0, 0], ["Hf", "4d", 0, 0.5, 0.25], ["Si", "2b", 0, 0, 0.5], ["O", "8i", 0.19, 0.19, 0.1614], ["O", "8i", 0.2026, 0.2026, 0.4162]], "relaxed_in": "r²SCAN", "starting_structure": "an ordered model of a disordered alloy, made by putting other elements into a structure from the Materials Project or the Crystallography Open Database and relaxing it with the learned potential PET-OMat"}, "ground_state": {"method": "r²SCAN", "program": "dft", "energy_above_hull_meV_per_atom": 58, "magnetic_order": "none"}, "notes_on_the_results": {"notes": ["Two bands meet at the valence top."]}, "run_times": {"this_property": ["r²SCAN single point with band energies (12 atoms, 75 k-points, bands at 48 k-points): 13 s on 4 vCPUs (AMD EPYC).", "r²SCAN single point with band energies, 4 runs (12 atoms, 75 k-points): from 13 s (bands at 248 k-points) to 18 s (bands at 320 k-points) on 16 vCPUs (AMD EPYC), summing to 63 s.", "BoltzTraP2, band interpolation and Boltzmann transport (12 atoms, 7 bands, 521 irreducible k-points): 11 s on 4 vCPUs (Intel Xeon).", "Together these used 18 vCPU-minutes."]}}